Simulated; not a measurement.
{"material": "amorphous Al₀.₇Si₀.₃O₁.₆₅ on GaN", "family": "amorphous insulators on GaN and silicon carbide", "design": {"channel": "GaN", "host": "Al", "guest": "Si", "share": 0.3, "nitrogen": 0}, "what": "one periodic stack of amorphous Al₀.₇Si₀.₃O₁.₆₅ and GaN(0001), with two interfaces", "formula": "Al34Ga120H18N120O88Si14", "method": "Quenched from the melt with the learned potential PET-MAD, and partly relaxed in r²SCAN with the channel's inner planes held. The barriers use this stack's line-up, HSE06 edges for the channel, and dielectric-dependent PBE0 edges for the vibrating glass. The channel is two mirrored halves, whose backs are capped with hydrogen and face each other across a gap.", "check_against_measurements": {"summary": "Barriers for holes were compared with 18 photoemission values from three groups, mostly of simple oxides on GaN. A change of insulator within one group's values was 0.63 eV off, against 1.03 eV for predicting no change, but among the metal oxides alone it was hardly better than predicting no change. Barriers for electrons failed the same check (1.6 eV off, no better than no change), and oxynitrides, the interface's own dipole and the other properties are unchecked.", "properties": {"barrier for holes": {"bar": "missed, with an error in a change of 0.63 eV, where 0.5 was allowed and predicting no change gives 1.03", "least_change_taken_as_resolved": "0.65 eV"}}, "failed": {"barrier for electrons": "an error in a change of 1.63 eV, against a bar of 0.50 and 1.60 for predicting no change"}}, "known_limit": "Against 12 measured cases on GaN and SiC, ten of this method's conduction edges were within about 0.8 eV, as often high as low. MgO's was about 3 eV too low, and that of an oxide of Al and Ti 1.5 eV too high. So a change in the barrier for electrons between insulators was no better than predicting none.", "caveats": ["By our own rule, a cell is partly crystallised if its cations' strongest Bragg peak is over half a perfect crystal's. Glassy ones have 0.15 to 0.4 of it, and some lie between.", "The hybrid's gaps of these glasses can miss those of real films by about 2 eV either way. Silica's is 9.9 eV against a measured 8.9 (Afanas'ev and Stesmans, 2000), and MgO's barriers on GaN are 2.3 eV for holes and 0.1 for electrons, against a measured 1.2 and 2.8 (Supardan and colleagues, 2019)."], "against_photoemission": "This very pair wasn't compared. In the check's Al₂O₃ on GaN, the insulator's conduction edge over the channel's valence edge is 0.13 eV above the median of 3 series of measurements (whose values span 0.8 eV), and the barrier for holes is within 0.1 eV of the median of 2 series of measurements (whose values span 0.8 eV). This design may miss by another amount.", "quench_ps": 13.8, "partly_crystallised": false, "strongest_bragg_peak_of_the_cations": 0.212, "barriers_ev": {"electrons": 3.23, "holes": 1.49}, "r2scan_gap_at_one_k_point_ev": 2.113, "largest_force_left_ev_angstrom": 0.07, "structure_from_learned_potential": {"lattice_angstrom": [[9.567, 5.524, 0.0], [-9.567, 5.524, 0.0], [0.0, 0.0, 45.518]], "sites_fractional": [["Ga", 0.004, 0.5027, 0.6176], ["Ga", 0.1668, 0.8391, 0.6142], ["Ga", 0.9991, 0.0031, 0.6153], ["Ga", 0.172, 0.3438, 0.6164], ["Ga", 0.3348, 0.6758, 0.6171], ["Ga", 0.3361, 0.1691, 0.6159], ["Ga", 0.4989, 0.5113, 0.6161], ["Ga", 0.6731, 0.8434, 0.6167], ["Ga", 0.5102, 0.0124, 0.6144], ["Ga", 0.6723, 0.3496, 0.6145], ["Ga", 0.8377, 0.6775, 0.6178], ["Ga", 0.842, 0.1773, 0.6135], ["N", 0.1684, 0.6718, 0.6028], ["N", 0.3396, 0.0051, 0.6015], ["N", 0.1705, 0.1722, 0.6035], ["N", 0.3353, 0.5117, 0.6008], ["N", 0.5043, 0.841, 0.6035], ["N", 0.4993, 0.341, 0.6029], ["N", 0.6712, 0.6756, 0.603], ["N", 0.8346, 0.0057, 0.6005], ["N", 0.6729, 0.1818, 0.6012], ["N", 0.8399, 0.5119, 0.6031], ["N", 0.0004, 0.8356, 0.6008], ["N", 0.007, 0.3411, 0.601], ["Ga", 0.1669, 0.6665, 0.5597], ["Ga", 0.334, 0.0005, 0.5588], ["Ga", 0.1669, 0.1675, 0.5598], ["Ga", 0.3333, 0.5014, 0.559], ["Ga", 0.5004, 0.8333, 0.5596], ["Ga", 0.4994, 0.3343, 0.5594], ["Ga", 0.6678, 0.6681, 0.5598], ["Ga", 0.8333, 0.0, 0.5586], ["Ga", 0.6678, 0.1688, 0.5586], ["Ga", 0.8352, 0.5025, 0.5597], ["Ga", 0.9992, 0.8328, 0.5588], ["Ga", 0.0015, 0.3347, 0.5589], ["N", 0.0, 0.5, 0.5453], ["N", 0.1667, 0.8333, 0.5453], ["N", 0.0, 0.0, 0.5453], ["N", 0.1667, 0.3333, 0.5453], ["N", 0.3333, 0.6667, 0.5453], ["N", 0.3333, 0.1667, 0.5453], ["N", 0.5, 0.5, 0.5453], ["N", 0.6667, 0.8333, 0.5453], ["N", 0.5, 0.0, 0.5453], ["N", 0.6667, 0.3333, 0.5453], ["N", 0.8333, 0.6667, 0.5453], ["N", 0.8333, 0.1667, 0.5453], ["Ga", 0.0, 0.5, 0.5023], ["Ga", 0.1667, 0.8333, 0.5023], ["Ga", 0.0, 0.0, 0.5023], ["Ga", 0.1667, 0.3333, 0.5023], ["Ga", 0.3333, 0.6667, 0.5023], ["Ga", 0.3333, 0.1667, 0.5023], ["Ga", 0.5, 0.5, 0.5023], ["Ga", 0.6667, 0.8333, 0.5023], ["Ga", 0.5, 0.0, 0.5023], ["Ga", 0.6667, 0.3333, 0.5023], ["Ga", 0.8333, 0.6667, 0.5023], ["Ga", 0.8333, 0.1667, 0.5023], ["N", 0.1667, 0.6667, 0.4882], ["N", 0.3333, 1.0, 0.4882], ["N", 0.1667, 0.1667, 0.4882], ["N", 0.3333, 0.5, 0.4882], ["N", 0.5, 0.8333, 0.4882], ["N", 0.5, 0.3333, 0.4882], ["N", 0.6667, 0.6667, 0.4882], ["N", 0.8333, 1.0, 0.4882], ["N", 0.6667, 0.1667, 0.4882], ["N", 0.8333, 0.5, 0.4882], ["N", 0.0, 0.8333, 0.4882], ["N", 1.0, 0.3333, 0.4882], ["Ga", 0.1667, 0.6667, 0.4452], ["Ga", 0.3333, 1.0, 0.4452], ["Ga", 0.1667, 0.1667, 0.4452], ["Ga", 0.3333, 0.5, 0.4452], ["Ga", 0.5, 0.8333, 0.4452], ["Ga", 0.5, 0.3333, 0.4452], ["Ga", 0.6667, 0.6667, 0.4452], ["Ga", 0.8333, 1.0, 0.4452], ["Ga", 0.6667, 0.1667, 0.4452], ["Ga", 0.8333, 0.5, 0.4452], ["Ga", 0.0, 0.8333, 0.4452], ["Ga", 1.0, 0.3333, 0.4452], ["N", 0.0, 0.5, 0.4312], ["N", 0.1667, 0.8333, 0.4312], ["N", 0.0, 0.0, 0.4312], ["N", 0.1667, 0.3333, 0.4312], ["N", 0.3333, 0.6667, 0.4312], ["N", 0.3333, 0.1667, 0.4312], ["N", 0.5, 0.5, 0.4312], ["N", 0.6667, 0.8333, 0.4312], ["N", 0.5, 0.0, 0.4312], ["N", 0.6667, 0.3333, 0.4312], ["N", 0.8333, 0.6667, 0.4312], ["N", 0.8333, 0.1667, 0.4312], ["Ga", 0.0, 0.5, 0.3882], ["Ga", 0.1667, 0.8333, 0.3882], ["Ga", 0.0, 0.0, 0.3882], ["Ga", 0.1667, 0.3333, 0.3882], ["Ga", 0.3333, 0.6667, 0.3882], ["Ga", 0.3333, 0.1667, 0.3882], ["Ga", 0.5, 0.5, 0.3882], ["Ga", 0.6667, 0.8333, 0.3882], ["Ga", 0.5, 0.0, 0.3882], ["Ga", 0.6667, 0.3333, 0.3882], ["Ga", 0.8333, 0.6667, 0.3882], ["Ga", 0.8333, 0.1667, 0.3882], ["N", 0.1667, 0.6667, 0.3741], ["N", 0.3333, 1.0, 0.3741], ["N", 0.1667, 0.1667, 0.3741], ["N", 0.3333, 0.5, 0.3741], ["N", 0.5, 0.8333, 0.3741], ["N", 0.5, 0.3333, 0.3741], ["N", 0.6667, 0.6667, 0.3741], ["N", 0.8333, 1.0, 0.3741], ["N", 0.6667, 0.1667, 0.3741], ["N", 0.8333, 0.5, 0.3741], ["N", 0.0, 0.8333, 0.3741], ["N", 1.0, 0.3333, 0.3741], ["H", 0.3333, 1.0, 0.3517], ["H", 0.1667, 0.1667, 0.3517], ["H", 0.3333, 0.5, 0.3517], ["H", 0.5, 0.8333, 0.3517], ["H", 0.6667, 0.6667, 0.3517], ["H", 0.6667, 0.1667, 0.3517], ["H", 0.8333, 0.5, 0.3517], ["H", 0.0, 0.8333, 0.3517], ["H", 1.0, 0.3333, 0.3517], ["Ga", 0.9961, 0.4985, 0.9972], ["Ga", 0.1719, 0.8331, 0.0034], ["Ga", 0.9891, 0.9813, 0.9992], ["Ga", 0.1531, 0.3224, 0.994], ["Ga", 0.3333, 0.6642, 0.0017], ["Ga", 0.3307, 0.1753, 0.0007], ["Ga", 0.4992, 0.5022, 0.001], ["Ga", 0.6642, 0.8335, 0.0016], ["Ga", 0.4946, 0.9977, 0.0025], ["Ga", 0.6648, 0.3353, 0.0028], ["Ga", 0.8395, 0.6737, 0.995], ["Ga", 0.8325, 0.1647, 0.0018], ["N", 0.1649, 0.6602, 0.0153], ["N", 0.3345, 0.0106, 0.0149], ["N", 0.1529, 0.1589, 0.0115], ["N", 0.3246, 0.4902, 0.0115], ["N", 0.4959, 0.8306, 0.0158], ["N", 0.501, 0.3376, 0.0157], ["N", 0.6694, 0.6673, 0.0128], ["N", 0.8319, 0.9959, 0.0152], ["N", 0.6657, 0.1677, 0.0142], ["N", 0.8335, 0.503, 0.0135], ["N", 0.0026, 0.8262, 0.0153], ["N", 0.9992, 0.334, 0.0128], ["Ga", 0.1657, 0.6649, 0.0575], ["Ga", 0.3335, 0.0019, 0.0577], ["Ga", 0.1635, 0.1657, 0.0558], ["Ga", 0.3311, 0.4976, 0.0562], ["Ga", 0.4995, 0.8326, 0.058], ["Ga", 0.5004, 0.3338, 0.058], ["Ga", 0.6686, 0.6667, 0.0564], ["Ga", 0.8337, 0.9993, 0.0575], ["Ga", 0.6672, 0.1672, 0.0575], ["Ga", 0.835, 0.5021, 0.0563], ["Ga", 0.9994, 0.8317, 0.0574], ["Ga", 0.0012, 0.3349, 0.0561], ["N", 0.0, 0.5, 0.0711], ["N", 0.1667, 0.8333, 0.0711], ["N", 0.0, 0.0, 0.0711], ["N", 0.1667, 0.3333, 0.0711], ["N", 0.3333, 0.6667, 0.0711], ["N", 0.3333, 0.1667, 0.0711], ["N", 0.5, 0.5, 0.0711], ["N", 0.6667, 0.8333, 0.0711], ["N", 0.5, 0.0, 0.0711], ["N", 0.6667, 0.3333, 0.0711], ["N", 0.8333, 0.6667, 0.0711], ["N", 0.8333, 0.1667, 0.0711], ["Ga", 0.0, 0.5, 0.1141], ["Ga", 0.1667, 0.8333, 0.1141], ["Ga", 0.0, 0.0, 0.1141], ["Ga", 0.1667, 0.3333, 0.1141], ["Ga", 0.3333, 0.6667, 0.1141], ["Ga", 0.3333, 0.1667, 0.1141], ["Ga", 0.5, 0.5, 0.1141], ["Ga", 0.6667, 0.8333, 0.1141], ["Ga", 0.5, 0.0, 0.1141], ["Ga", 0.6667, 0.3333, 0.1141], ["Ga", 0.8333, 0.6667, 0.1141], ["Ga", 0.8333, 0.1667, 0.1141], ["N", 0.1667, 0.6667, 0.1282], ["N", 0.3333, 1.0, 0.1282], ["N", 0.1667, 0.1667, 0.1282], ["N", 0.3333, 0.5, 0.1282], ["N", 0.5, 0.8333, 0.1282], ["N", 0.5, 0.3333, 0.1282], ["N", 0.6667, 0.6667, 0.1282], ["N", 0.8333, 1.0, 0.1282], ["N", 0.6667, 0.1667, 0.1282], ["N", 0.8333, 0.5, 0.1282], ["N", 0.0, 0.8333, 0.1282], ["N", 1.0, 0.3333, 0.1282], ["Ga", 0.1667, 0.6667, 0.1712], ["Ga", 0.3333, 1.0, 0.1712], ["Ga", 0.1667, 0.1667, 0.1712], ["Ga", 0.3333, 0.5, 0.1712], ["Ga", 0.5, 0.8333, 0.1712], ["Ga", 0.5, 0.3333, 0.1712], ["Ga", 0.6667, 0.6667, 0.1712], ["Ga", 0.8333, 1.0, 0.1712], ["Ga", 0.6667, 0.1667, 0.1712], ["Ga", 0.8333, 0.5, 0.1712], ["Ga", 0.0, 0.8333, 0.1712], ["Ga", 1.0, 0.3333, 0.1712], ["N", 0.0, 0.5, 0.1852], ["N", 0.1667, 0.8333, 0.1852], ["N", 0.0, 0.0, 0.1852], ["N", 0.1667, 0.3333, 0.1852], ["N", 0.3333, 0.6667, 0.1852], ["N", 0.3333, 0.1667, 0.1852], ["N", 0.5, 0.5, 0.1852], ["N", 0.6667, 0.8333, 0.1852], ["N", 0.5, 0.0, 0.1852], ["N", 0.6667, 0.3333, 0.1852], ["N", 0.8333, 0.6667, 0.1852], ["N", 0.8333, 0.1667, 0.1852], ["Ga", 0.0, 0.5, 0.2282], ["Ga", 0.1667, 0.8333, 0.2282], ["Ga", 0.0, 0.0, 0.2282], ["Ga", 0.1667, 0.3333, 0.2282], ["Ga", 0.3333, 0.6667, 0.2282], ["Ga", 0.3333, 0.1667, 0.2282], ["Ga", 0.5, 0.5, 0.2282], ["Ga", 0.6667, 0.8333, 0.2282], ["Ga", 0.5, 0.0, 0.2282], ["Ga", 0.6667, 0.3333, 0.2282], ["Ga", 0.8333, 0.6667, 0.2282], ["Ga", 0.8333, 0.1667, 0.2282], ["N", 0.1667, 0.6667, 0.2423], ["N", 0.3333, 1.0, 0.2423], ["N", 0.1667, 0.1667, 0.2423], ["N", 0.3333, 0.5, 0.2423], ["N", 0.5, 0.8333, 0.2423], ["N", 0.5, 0.3333, 0.2423], ["N", 0.6667, 0.6667, 0.2423], ["N", 0.8333, 1.0, 0.2423], ["N", 0.6667, 0.1667, 0.2423], ["N", 0.8333, 0.5, 0.2423], ["N", 0.0, 0.8333, 0.2423], ["N", 1.0, 0.3333, 0.2423], ["H", 0.3333, 1.0, 0.2647], ["H", 0.1667, 0.1667, 0.2647], ["H", 0.3333, 0.5, 0.2647], ["H", 0.5, 0.8333, 0.2647], ["H", 0.6667, 0.6667, 0.2647], ["H", 0.6667, 0.1667, 0.2647], ["H", 0.8333, 0.5, 0.2647], ["H", 0.0, 0.8333, 0.2647], ["H", 1.0, 0.3333, 0.2647], ["O", 0.1759, 0.0358, 0.6999], ["O", 0.4821, 0.9809, 0.8328], ["Al", 0.7151, 0.862, 0.8877], ["Al", 0.1531, 0.5464, 0.7914], ["O", 0.7311, 0.513, 0.8599], ["O", 0.7987, 0.6656, 0.6602], ["O", 0.5689, 0.0543, 0.6553], ["O", 0.8415, 0.1637, 0.6529], ["Al", 0.6612, 0.0956, 0.8402], ["O", 0.3506, 0.0955, 0.9298], ["O", 0.4815, 0.7248, 0.8316], ["Si", 0.7846, 0.4568, 0.9447], ["O", 0.3624, 0.6751, 0.9576], ["O", 0.7137, 0.0022, 0.8644], ["O", 0.772, 0.2697, 0.756], ["O", 0.2118, 0.7115, 0.8107], ["O", 0.096, 0.2185, 0.845], ["O", 0.7064, 0.0567, 0.7026], ["O", 0.7748, 0.1881, 0.8106], ["Si", 0.3945, 0.8603, 0.7559], ["Al", 0.6057, 0.4231, 0.8282], ["O", 0.559, 0.7446, 0.9058], ["Al", 0.542, 0.1949, 0.671], ["O", 0.8072, 0.4491, 0.9104], ["Al", 0.8577, 0.1281, 0.7855], ["O", 0.2312, 0.9814, 0.8158], ["O", 0.1685, 0.8546, 0.6539], ["Si", 0.7305, 0.5147, 0.6803], ["O", 0.1062, 0.5717, 0.9577], ["O", 0.6251, 0.519, 0.7029], ["O", 0.6194, 0.3542, 0.9581], ["O", 0.7162, 0.233, 0.8675], ["Si", 0.991, 0.493, 0.6911], ["Si", 0.9676, 0.8914, 0.9299], ["O", 0.5901, 0.0503, 0.9146], ["O", 0.346, 0.2766, 0.9666], ["O", 0.8692, 0.3877, 0.9605], ["O", 0.4699, 0.3467, 0.9118], ["O", 0.1436, 0.3861, 0.8898], ["O", 0.7466, 0.4496, 0.8044], ["O", 0.2705, 0.8943, 0.7609], ["O", 0.8452, 0.4936, 0.6969], ["O", 0.2487, 0.8328, 0.8599], ["O", 0.9771, 0.5132, 0.7848], ["Al", 0.4088, 0.0721, 0.7263], ["Al", 0.6358, 0.723, 0.8243], ["O", 0.5442, 0.5406, 0.82], ["O", 0.5175, 0.5305, 0.956], ["Al", 0.6205, 0.5646, 0.7394], ["O", 0.2416, 0.8387, 0.9669], ["O", 0.0725, 0.3032, 0.9535], ["Al", 0.2279, 0.0295, 0.7778], ["O", 0.2666, 0.605, 0.8576], ["Si", 0.3396, 0.5228, 0.6688], ["Al", 0.1189, 0.2479, 0.8072], ["Al", 0.3915, 0.081, 0.8374], ["O", 0.4731, 0.8076, 0.7776], ["Al", 0.0838, 0.3541, 0.7404], ["Si", 0.2437, 0.7187, 0.9474], ["O", 0.2089, 0.3858, 0.6549], ["Al", 0.3573, 0.7841, 0.8386], ["O", 0.6956, 0.8857, 0.659], ["Al", 0.8118, 0.4159, 0.8723], ["O", 0.3558, 0.4054, 0.8595], ["O", 0.3642, 0.1303, 0.6568], ["O", 0.9067, 0.2548, 0.9138], ["O", 0.0967, 0.5809, 0.9038], ["Al", 0.1211, 0.7999, 0.8294], ["Al", 0.4234, 0.9916, 0.9306], ["Si", 0.3539, 0.183, 0.9011], ["Al", 0.6909, 0.1221, 0.7356], ["O", 0.3338, 0.6747, 0.66], ["O", 0.4848, 0.5491, 0.6544], ["Al", 0.0158, 0.4206, 0.9339], ["O", 0.6395, 0.8292, 0.9614], ["O", 0.7428, 0.7749, 0.8553], ["Al", 0.9267, 0.8955, 0.7899], ["Al", 0.2867, 0.7499, 0.6931], ["O", 0.2361, 0.2094, 0.7889], ["Al", 0.0515, 0.0324, 0.7248], ["O", 0.9916, 0.4711, 0.656], ["O", 0.651, 0.37, 0.6565], ["O", 0.3913, 0.1174, 0.8743], ["O", 0.2166, 0.5204, 0.7559], ["O", 0.0211, 0.062, 0.9312], ["O", 0.8873, 0.9158, 0.7105], ["Al", 0.3868, 0.5945, 0.7377], ["Si", 0.94, 0.1494, 0.9359], ["O", 0.3285, 0.5219, 0.7032], ["Al", 0.831, 0.6961, 0.8718], ["O", 0.1148, 0.6463, 0.6995], ["O", 0.5511, 0.2026, 0.7077], ["Al", 0.3702, 0.533, 0.8353], ["O", 0.0808, 0.851, 0.9189], ["O", 0.9959, 0.3752, 0.7113], ["O", 0.9527, 0.0585, 0.8021], ["O", 0.4348, 0.455, 0.7498], ["O", 0.5062, 0.2455, 0.8238], ["O", 0.9772, 0.9578, 0.6529], ["Si", 0.2023, 0.2961, 0.8713], ["Al", 0.8138, 0.3456, 0.7898], ["Si", 0.2413, 0.985, 0.6755], ["O", 0.5133, 0.0188, 0.7458], ["O", 0.7351, 0.8111, 0.7927], ["O", 0.013, 0.2856, 0.7773], ["O", 0.0543, 0.96, 0.7607], ["O", 0.7876, 0.0079, 0.9157], ["O", 0.967, 0.7656, 0.8049], ["Al", 0.8412, 0.8554, 0.6754], ["O", 0.3023, 0.8134, 0.9172], ["Al", 0.1423, 0.7772, 0.8923], ["O", 0.0037, 0.7421, 0.8636], ["Si", 0.1208, 0.5068, 0.8742], ["Si", 0.4807, 0.3694, 0.9466], ["Al", 0.7454, 0.1279, 0.8937], ["Si", 0.7087, 0.0405, 0.6687], ["Al", 0.5186, 0.6835, 0.9407], ["O", 0.8287, 0.6081, 0.9569], ["O", 0.3374, 0.938, 0.6959], ["O", 0.1396, 0.2264, 0.7333], ["O", 0.3722, 0.7585, 0.727], ["Al", 0.8746, 0.6026, 0.7851], ["O", 0.7479, 0.0172, 0.758], ["O", 0.8194, 0.1099, 0.9627], ["O", 0.3422, 0.1482, 0.7493], ["Al", 0.6385, 0.8378, 0.7646], ["O", 0.2229, 0.4501, 0.8104], ["O", 0.2142, 0.1889, 0.8936], ["O", 0.5793, 0.7037, 0.7391], ["Al", 0.6574, 0.985, 0.9444], ["O", 0.516, 0.9917, 0.9632], ["O", 0.7748, 0.6175, 0.7582], ["O", 0.8404, 0.8044, 0.9047], ["O", 0.9227, 0.8655, 0.9651], ["Al", 0.3025, 0.2825, 0.7541], ["O", 0.9762, 0.4577, 0.8567]]}, "structure_after_r2scan": {"lattice_angstrom": [[9.567, 5.524, 0.0], [-9.567, 5.524, 0.0], [0.0, 0.0, 45.518]], "sites_fractional": [["Ga", 0.0032, 0.5, 0.6181], ["Ga", 0.1658, 0.8362, 0.6144], ["Ga", 0.9973, 0.9998, 0.6157], ["Ga", 0.1711, 0.3406, 0.6166], ["Ga", 0.3337, 0.6725, 0.6176], ["Ga", 0.3343, 0.1657, 0.6163], ["Ga", 0.4982, 0.5085, 0.6163], ["Ga", 0.672, 0.8407, 0.6169], ["Ga", 0.5087, 0.0094, 0.6146], ["Ga", 0.6711, 0.3464, 0.6149], ["Ga", 0.8367, 0.6744, 0.6181], ["Ga", 0.8411, 0.1749, 0.6144], ["N", 0.1678, 0.669, 0.6031], ["N", 0.3387, 0.0028, 0.6016], ["N", 0.1692, 0.169, 0.6037], ["N", 0.3349, 0.5097, 0.601], ["N", 0.503, 0.8383, 0.6037], ["N", 0.4981, 0.338, 0.6031], ["N", 0.6704, 0.6733, 0.6032], ["N", 0.8334, 0.0037, 0.6007], ["N", 0.672, 0.1793, 0.6015], ["N", 0.8389, 0.5091, 0.6033], ["N", 0.9995, 0.833, 0.6009], ["N", 0.0058, 0.3384, 0.6013], ["Ga", 0.1668, 0.6661, 0.5599], ["Ga", 0.3339, 0.0003, 0.5589], ["Ga", 0.1667, 0.1671, 0.56], ["Ga", 0.3332, 0.5013, 0.5592], ["Ga", 0.5002, 0.833, 0.5598], ["Ga", 0.4992, 0.334, 0.5596], ["Ga", 0.6678, 0.668, 0.5599], ["Ga", 0.8333, 0.0001, 0.5589], ["Ga", 0.6679, 0.1687, 0.5589], ["Ga", 0.8352, 0.5023, 0.5599], ["Ga", 0.999, 0.8326, 0.559], ["Ga", 0.0013, 0.3343, 0.5592], ["N", 0.0, 0.5, 0.5453], ["N", 0.1667, 0.8333, 0.5453], ["N", 0.0, 0.0, 0.5453], ["N", 0.1667, 0.3333, 0.5453], ["N", 0.3333, 0.6667, 0.5453], ["N", 0.3333, 0.1667, 0.5453], ["N", 0.5, 0.5, 0.5453], ["N", 0.6667, 0.8333, 0.5453], ["N", 0.5, 0.0, 0.5453], ["N", 0.6667, 0.3333, 0.5453], ["N", 0.8333, 0.6667, 0.5453], ["N", 0.8333, 0.1667, 0.5453], ["Ga", 0.0, 0.5, 0.5023], ["Ga", 0.1667, 0.8333, 0.5023], ["Ga", 0.0, 0.0, 0.5023], ["Ga", 0.1667, 0.3333, 0.5023], ["Ga", 0.3333, 0.6667, 0.5023], ["Ga", 0.3333, 0.1667, 0.5023], ["Ga", 0.5, 0.5, 0.5023], ["Ga", 0.6667, 0.8333, 0.5023], ["Ga", 0.5, 0.0, 0.5023], ["Ga", 0.6667, 0.3333, 0.5023], ["Ga", 0.8333, 0.6667, 0.5023], ["Ga", 0.8333, 0.1667, 0.5023], ["N", 0.1667, 0.6667, 0.4882], ["N", 0.3333, 1.0, 0.4882], ["N", 0.1667, 0.1667, 0.4882], ["N", 0.3333, 0.5, 0.4882], ["N", 0.5, 0.8333, 0.4882], ["N", 0.5, 0.3333, 0.4882], ["N", 0.6667, 0.6667, 0.4882], ["N", 0.8333, 1.0, 0.4882], ["N", 0.6667, 0.1667, 0.4882], ["N", 0.8333, 0.5, 0.4882], ["N", 0.0, 0.8333, 0.4882], ["N", 1.0, 0.3333, 0.4882], ["Ga", 0.1667, 0.6667, 0.4452], ["Ga", 0.3333, 1.0, 0.4452], ["Ga", 0.1667, 0.1667, 0.4452], ["Ga", 0.3333, 0.5, 0.4452], ["Ga", 0.5, 0.8333, 0.4452], ["Ga", 0.5, 0.3333, 0.4452], ["Ga", 0.6667, 0.6667, 0.4452], ["Ga", 0.8333, 1.0, 0.4452], ["Ga", 0.6667, 0.1667, 0.4452], ["Ga", 0.8333, 0.5, 0.4452], ["Ga", 0.0, 0.8333, 0.4452], ["Ga", 1.0, 0.3333, 0.4452], ["N", 0.0, 0.5, 0.4312], ["N", 0.1667, 0.8333, 0.4312], ["N", 0.0, 0.0, 0.4312], ["N", 0.1667, 0.3333, 0.4312], ["N", 0.3333, 0.6667, 0.4312], ["N", 0.3333, 0.1667, 0.4312], ["N", 0.5, 0.5, 0.4312], ["N", 0.6667, 0.8333, 0.4312], ["N", 0.5, 0.0, 0.4312], ["N", 0.6667, 0.3333, 0.4312], ["N", 0.8333, 0.6667, 0.4312], ["N", 0.8333, 0.1667, 0.4312], ["Ga", 0.0, 0.5, 0.3882], ["Ga", 0.1667, 0.8333, 0.3882], ["Ga", 0.0, 0.0, 0.3882], ["Ga", 0.1667, 0.3333, 0.3882], ["Ga", 0.3333, 0.6667, 0.3882], ["Ga", 0.3333, 0.1667, 0.3882], ["Ga", 0.5, 0.5, 0.3882], ["Ga", 0.6667, 0.8333, 0.3882], ["Ga", 0.5, 0.0, 0.3882], ["Ga", 0.6667, 0.3333, 0.3882], ["Ga", 0.8333, 0.6667, 0.3882], ["Ga", 0.8333, 0.1667, 0.3882], ["N", 0.1667, 0.6667, 0.3741], ["N", 0.3333, 1.0, 0.3741], ["N", 0.1667, 0.1667, 0.3741], ["N", 0.3333, 0.5, 0.3741], ["N", 0.5, 0.8333, 0.3741], ["N", 0.5, 0.3333, 0.3741], ["N", 0.6667, 0.6667, 0.3741], ["N", 0.8333, 1.0, 0.3741], ["N", 0.6667, 0.1667, 0.3741], ["N", 0.8333, 0.5, 0.3741], ["N", 0.0, 0.8333, 0.3741], ["N", 1.0, 0.3333, 0.3741], ["H", 0.3333, 1.0, 0.3517], ["H", 0.1667, 0.1667, 0.3517], ["H", 0.3333, 0.5, 0.3517], ["H", 0.5, 0.8333, 0.3517], ["H", 0.6667, 0.6667, 0.3517], ["H", 0.6667, 0.1667, 0.3517], ["H", 0.8333, 0.5, 0.3517], ["H", 0.0, 0.8333, 0.3517], ["H", 1.0, 0.3333, 0.3517], ["Ga", 0.9964, 0.4947, 0.9974], ["Ga", 0.1708, 0.8282, 0.0034], ["Ga", 0.9879, 0.9765, 0.9993], ["Ga", 0.1519, 0.3175, 0.9942], ["Ga", 0.3328, 0.6608, 0.0018], ["Ga", 0.3294, 0.171, 0.0008], ["Ga", 0.4985, 0.498, 0.0008], ["Ga", 0.664, 0.8296, 0.0016], ["Ga", 0.494, 0.9939, 0.0022], ["Ga", 0.6645, 0.3324, 0.0026], ["Ga", 0.8389, 0.6705, 0.9948], ["Ga", 0.8311, 0.1609, 0.0015], ["N", 0.1651, 0.6565, 0.0157], ["N", 0.3339, 0.0065, 0.0147], ["N", 0.1519, 0.1547, 0.0118], ["N", 0.3245, 0.4869, 0.0116], ["N", 0.4961, 0.8274, 0.0159], ["N", 0.5005, 0.3343, 0.0158], ["N", 0.6687, 0.6633, 0.0129], ["N", 0.8315, 0.9927, 0.0151], ["N", 0.6648, 0.1643, 0.014], ["N", 0.8336, 0.4995, 0.0134], ["N", 0.0023, 0.8224, 0.0155], ["N", 0.9979, 0.3298, 0.0129], ["Ga", 0.1658, 0.6645, 0.0576], ["Ga", 0.3335, 0.0015, 0.0575], ["Ga", 0.1633, 0.1652, 0.0558], ["Ga", 0.331, 0.4971, 0.0562], ["Ga", 0.4996, 0.8324, 0.0579], ["Ga", 0.5003, 0.3337, 0.058], ["Ga", 0.6685, 0.6662, 0.0563], ["Ga", 0.8336, 0.9989, 0.0574], ["Ga", 0.6669, 0.1668, 0.0573], ["Ga", 0.835, 0.5018, 0.0561], ["Ga", 0.9994, 0.8313, 0.0574], ["Ga", 0.0008, 0.3344, 0.056], ["N", 0.0, 0.5, 0.0711], ["N", 0.1667, 0.8333, 0.0711], ["N", 0.0, 0.0, 0.0711], ["N", 0.1667, 0.3333, 0.0711], ["N", 0.3333, 0.6667, 0.0711], ["N", 0.3333, 0.1667, 0.0711], ["N", 0.5, 0.5, 0.0711], ["N", 0.6667, 0.8333, 0.0711], ["N", 0.5, 0.0, 0.0711], ["N", 0.6667, 0.3333, 0.0711], ["N", 0.8333, 0.6667, 0.0711], ["N", 0.8333, 0.1667, 0.0711], ["Ga", 0.0, 0.5, 0.1141], ["Ga", 0.1667, 0.8333, 0.1141], ["Ga", 0.0, 0.0, 0.1141], ["Ga", 0.1667, 0.3333, 0.1141], ["Ga", 0.3333, 0.6667, 0.1141], ["Ga", 0.3333, 0.1667, 0.1141], ["Ga", 0.5, 0.5, 0.1141], ["Ga", 0.6667, 0.8333, 0.1141], ["Ga", 0.5, 0.0, 0.1141], ["Ga", 0.6667, 0.3333, 0.1141], ["Ga", 0.8333, 0.6667, 0.1141], ["Ga", 0.8333, 0.1667, 0.1141], ["N", 0.1667, 0.6667, 0.1282], ["N", 0.3333, 1.0, 0.1282], ["N", 0.1667, 0.1667, 0.1282], ["N", 0.3333, 0.5, 0.1282], ["N", 0.5, 0.8333, 0.1282], ["N", 0.5, 0.3333, 0.1282], ["N", 0.6667, 0.6667, 0.1282], ["N", 0.8333, 1.0, 0.1282], ["N", 0.6667, 0.1667, 0.1282], ["N", 0.8333, 0.5, 0.1282], ["N", 0.0, 0.8333, 0.1282], ["N", 1.0, 0.3333, 0.1282], ["Ga", 0.1667, 0.6667, 0.1712], ["Ga", 0.3333, 1.0, 0.1712], ["Ga", 0.1667, 0.1667, 0.1712], ["Ga", 0.3333, 0.5, 0.1712], ["Ga", 0.5, 0.8333, 0.1712], ["Ga", 0.5, 0.3333, 0.1712], ["Ga", 0.6667, 0.6667, 0.1712], ["Ga", 0.8333, 1.0, 0.1712], ["Ga", 0.6667, 0.1667, 0.1712], ["Ga", 0.8333, 0.5, 0.1712], ["Ga", 0.0, 0.8333, 0.1712], ["Ga", 1.0, 0.3333, 0.1712], ["N", 0.0, 0.5, 0.1852], ["N", 0.1667, 0.8333, 0.1852], ["N", 0.0, 0.0, 0.1852], ["N", 0.1667, 0.3333, 0.1852], ["N", 0.3333, 0.6667, 0.1852], ["N", 0.3333, 0.1667, 0.1852], ["N", 0.5, 0.5, 0.1852], ["N", 0.6667, 0.8333, 0.1852], ["N", 0.5, 0.0, 0.1852], ["N", 0.6667, 0.3333, 0.1852], ["N", 0.8333, 0.6667, 0.1852], ["N", 0.8333, 0.1667, 0.1852], ["Ga", 0.0, 0.5, 0.2282], ["Ga", 0.1667, 0.8333, 0.2282], ["Ga", 0.0, 0.0, 0.2282], ["Ga", 0.1667, 0.3333, 0.2282], ["Ga", 0.3333, 0.6667, 0.2282], ["Ga", 0.3333, 0.1667, 0.2282], ["Ga", 0.5, 0.5, 0.2282], ["Ga", 0.6667, 0.8333, 0.2282], ["Ga", 0.5, 0.0, 0.2282], ["Ga", 0.6667, 0.3333, 0.2282], ["Ga", 0.8333, 0.6667, 0.2282], ["Ga", 0.8333, 0.1667, 0.2282], ["N", 0.1667, 0.6667, 0.2423], ["N", 0.3333, 1.0, 0.2423], ["N", 0.1667, 0.1667, 0.2423], ["N", 0.3333, 0.5, 0.2423], ["N", 0.5, 0.8333, 0.2423], ["N", 0.5, 0.3333, 0.2423], ["N", 0.6667, 0.6667, 0.2423], ["N", 0.8333, 1.0, 0.2423], ["N", 0.6667, 0.1667, 0.2423], ["N", 0.8333, 0.5, 0.2423], ["N", 0.0, 0.8333, 0.2423], ["N", 1.0, 0.3333, 0.2423], ["H", 0.3333, 1.0, 0.2647], ["H", 0.1667, 0.1667, 0.2647], ["H", 0.3333, 0.5, 0.2647], ["H", 0.5, 0.8333, 0.2647], ["H", 0.6667, 0.6667, 0.2647], ["H", 0.6667, 0.1667, 0.2647], ["H", 0.8333, 0.5, 0.2647], ["H", 0.0, 0.8333, 0.2647], ["H", 1.0, 0.3333, 0.2647], ["O", 0.1721, 0.0232, 0.701], ["O", 0.4728, 0.9639, 0.8343], ["Al", 0.7106, 0.8502, 0.8877], ["Al", 0.1458, 0.53, 0.7925], ["O", 0.7236, 0.4978, 0.8592], ["O", 0.7975, 0.6595, 0.6606], ["O", 0.566, 0.0498, 0.6556], ["O", 0.8374, 0.1576, 0.6537], ["Al", 0.6521, 0.0798, 0.8405], ["O", 0.3477, 0.0856, 0.9315], ["O", 0.4732, 0.7078, 0.8326], ["Si", 0.7817, 0.4501, 0.9443], ["O", 0.3629, 0.6697, 0.9581], ["O", 0.7092, 0.9893, 0.8645], ["O", 0.7667, 0.2543, 0.7555], ["O", 0.2028, 0.6928, 0.8122], ["O", 0.0891, 0.2048, 0.8469], ["O", 0.6995, 0.0452, 0.703], ["O", 0.7648, 0.1685, 0.8106], ["Si", 0.3891, 0.8482, 0.7569], ["Al", 0.597, 0.4052, 0.828], ["O", 0.554, 0.7364, 0.9059], ["Al", 0.5374, 0.1901, 0.6713], ["O", 0.7958, 0.4416, 0.9098], ["Al", 0.8528, 0.1075, 0.7873], ["O", 0.2208, 0.9646, 0.8173], ["O", 0.1651, 0.8478, 0.654], ["Si", 0.7294, 0.5083, 0.6808], ["O", 0.1083, 0.557, 0.9591], ["O", 0.6244, 0.5128, 0.7034], ["O", 0.6177, 0.3489, 0.9586], ["O", 0.7097, 0.2191, 0.8675], ["Si", 0.9894, 0.4838, 0.6916], ["Si", 0.9606, 0.879, 0.9303], ["O", 0.5855, 0.039, 0.9144], ["O", 0.344, 0.2714, 0.9669], ["O", 0.867, 0.3818, 0.9599], ["O", 0.4669, 0.3347, 0.9122], ["O", 0.1386, 0.3739, 0.8918], ["O", 0.7362, 0.428, 0.8041], ["O", 0.2646, 0.8787, 0.7633], ["O", 0.8434, 0.485, 0.6971], ["O", 0.2399, 0.8168, 0.8609], ["O", 0.9694, 0.4948, 0.7856], ["Al", 0.406, 0.0646, 0.7265], ["Al", 0.6268, 0.7045, 0.8252], ["O", 0.5345, 0.5226, 0.8206], ["O", 0.5156, 0.5233, 0.956], ["Al", 0.6135, 0.5494, 0.7401], ["O", 0.2336, 0.8251, 0.967], ["O", 0.066, 0.2892, 0.954], ["Al", 0.2214, 0.0123, 0.7791], ["O", 0.2606, 0.5908, 0.8595], ["Si", 0.3381, 0.5155, 0.6692], ["Al", 0.1133, 0.2321, 0.8089], ["Al", 0.3812, 0.0628, 0.8389], ["O", 0.4697, 0.7991, 0.7789], ["Al", 0.0748, 0.3371, 0.7415], ["Si", 0.2399, 0.707, 0.9477], ["O", 0.2083, 0.3785, 0.655], ["Al", 0.3488, 0.7672, 0.8398], ["O", 0.6923, 0.8794, 0.6592], ["Al", 0.804, 0.4018, 0.8723], ["O", 0.3494, 0.3933, 0.8614], ["O", 0.3592, 0.1225, 0.6571], ["O", 0.9004, 0.2439, 0.9142], ["O", 0.0889, 0.5664, 0.9054], ["Al", 0.1122, 0.7817, 0.8304], ["Al", 0.419, 0.9801, 0.9301], ["Si", 0.3484, 0.1699, 0.9024], ["Al", 0.6875, 0.1014, 0.7372], ["O", 0.3316, 0.6674, 0.6606], ["O", 0.4837, 0.5429, 0.6547], ["Al", 0.0141, 0.4084, 0.9346], ["O", 0.637, 0.8203, 0.9615], ["O", 0.7344, 0.7579, 0.8561], ["Al", 0.92, 0.8771, 0.791], ["Al", 0.2848, 0.7399, 0.6941], ["O", 0.2295, 0.194, 0.7903], ["Al", 0.0464, 0.0179, 0.7258], ["O", 0.9908, 0.4635, 0.6563], ["O", 0.6491, 0.3648, 0.6569], ["O", 0.3807, 0.0976, 0.8761], ["O", 0.21, 0.5024, 0.7571], ["O", 0.0143, 0.0496, 0.9317], ["O", 0.8829, 0.9052, 0.7109], ["Al", 0.3787, 0.5778, 0.7385], ["Si", 0.933, 0.1371, 0.936], ["O", 0.3265, 0.5117, 0.7035], ["Al", 0.8219, 0.6788, 0.8725], ["O", 0.1124, 0.6375, 0.7001], ["O", 0.5394, 0.1988, 0.7077], ["Al", 0.3626, 0.5171, 0.8363], ["O", 0.0753, 0.8402, 0.9196], ["O", 0.9949, 0.3663, 0.7119], ["O", 0.9472, 0.0393, 0.8043], ["O", 0.428, 0.4375, 0.7503], ["O", 0.4959, 0.2272, 0.8255], ["O", 0.9723, 0.9518, 0.6531], ["Si", 0.1964, 0.2833, 0.873], ["Al", 0.8061, 0.3264, 0.7895], ["Si", 0.2387, 0.9761, 0.6761], ["O", 0.5071, 0.006, 0.7456], ["O", 0.7279, 0.7949, 0.7941], ["O", 0.0051, 0.2662, 0.7786], ["O", 0.0472, 0.9436, 0.7618], ["O", 0.7832, 0.9974, 0.9158], ["O", 0.9579, 0.7456, 0.8059], ["Al", 0.8376, 0.8472, 0.6757], ["O", 0.2968, 0.8012, 0.9174], ["Al", 0.1337, 0.7639, 0.8931], ["O", 0.9943, 0.7242, 0.8647], ["Si", 0.1145, 0.4931, 0.8758], ["Si", 0.4784, 0.3617, 0.9467], ["Al", 0.7412, 0.116, 0.8935], ["Si", 0.704, 0.0335, 0.6691], ["Al", 0.5161, 0.6753, 0.9408], ["O", 0.8281, 0.6014, 0.9569], ["O", 0.3344, 0.9276, 0.6963], ["O", 0.1325, 0.2105, 0.7345], ["O", 0.3653, 0.7439, 0.7284], ["Al", 0.8659, 0.5834, 0.7857], ["O", 0.7436, 0.9994, 0.7593], ["O", 0.8124, 0.1001, 0.9628], ["O", 0.3348, 0.1316, 0.7507], ["Al", 0.6307, 0.8204, 0.7661], ["O", 0.2144, 0.4338, 0.812], ["O", 0.2095, 0.1778, 0.8956], ["O", 0.5704, 0.6872, 0.7407], ["Al", 0.652, 0.974, 0.9442], ["O", 0.5108, 0.9804, 0.963], ["O", 0.7668, 0.602, 0.7592], ["O", 0.833, 0.7909, 0.9054], ["O", 0.9172, 0.8564, 0.9658], ["Al", 0.2952, 0.2659, 0.7555], ["O", 0.97, 0.4425, 0.8582]]}, "definitions": "The barrier for holes is the channel's valence edge less the insulator's, and that for electrons is the insulator's conduction edge less the channel's. By our own rule, the glass's valence edge passes over one filled level for every 20 anions, which in oxides usually puts it 0.2 to 0.7 eV under the highest, and with nitrogen can put it further. Its conduction edge passes over up to as many empty levels that are spread over fewer than ten atoms.", "run_times": ["r²SCAN and HSE06 on the channel's crystal (4 atoms): 11 s on 16 vCPUs (Intel Xeon).", "melt, quench and vibrations of the glass with PET-MAD, 6 runs (122 atoms): 1,939 to 2,261 s each on 4 vCPUs (AMD EPYC, Intel Xeon).", "r²SCAN relaxation of the glass in the DFT code, 6 runs (122 atoms): 97 to 336 s each on 16 vCPUs (AMD EPYC, Intel Xeon).", "levels of the glass in the DFT code, once with HSE06 and twice with dielectric-dependent PBE0, 6 runs (122 atoms): 254 to 381 s each on 16 vCPUs (Intel Xeon).", "melt and quench of the insulator on the channel with PET-MAD, 10 runs (304 atoms): 1,506 to 1,748 s each on 16 vCPUs (AMD EPYC).", "r²SCAN relaxation of the stack in the DFT code, 10 runs (394 atoms): 277 to 868 s each on 16 vCPUs (AMD EPYC, Intel Xeon)."]}